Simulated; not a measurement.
{"what": "the Ga 2p, O 1s and N 1s XPS lines at a defect", "defect": "a dangling bond on Ga, backed by three N", "place": "0.5 Å into the Al₀.₂₅Ga₀.₇₅N from interface 1, the metal face, (0001), of Al₀.₂₅Ga₀.₇₅N under SiO₂", "stack": "SiO₂ on the polar faces of Al₀.₂₅Ga₀.₇₅N", "series": ["XPS lines: the dangling bonds of one stack, in a stack of SiO₂ on the polar faces of Al₀.₂₅Ga₀.₇₅N"], "model": "The clean cell has 266 atoms and is 11.5 × 11.5 Å in the plane. It repeats 12 Å of Al₀.₂₅Ga₀.₇₅N and 13 Å of amorphous SiO₂, with no vacuum. In the plane the Al₀.₂₅Ga₀.₇₅N has r²SCAN's lattice constant of GaN (a = 3.184 Å). About a quarter of each plane's cations are Al, at random, but its band edges are an ordered alloy's. The film is one small, fully bonded network of about 2.3 g/cm³, which stands in for the glass. Interface 1 has nine Ga–O and three Al–O bonds to the film. Interface 2 has seven N–Si and four N–Ga bonds to the film, with four Ga atoms in the film beside it. Both faces' bonding was chosen by counting electrons, to fill every bond and to offset the crystal's polarisation. The cell has one threefold Al atom and three threefold O atoms. The cell began with the bonds of a model of SiO₂ on the polar faces of GaN. That is one of 48 networks that were annealed by switching bonds under a model of springs, with six H atoms on chosen sorts of site. The learned potential PET-MAD relaxed the lowest, and r²SCAN chose among eight for a low energy, a clean gap, a small field in the channel and a usual density. The cell was aged until 47 anneals and pushes with PET-MAD proposed nothing that r²SCAN put 0.01 eV lower. r²SCAN then relaxed its atoms and its period. A real interface has many local structures, and this is only one.", "method": "XPS binding energies by ΔSCF in VASP 6.6.1, with plane waves to 420 eV and PAW potentials, in the screened hybrid HSE06, the meta-GGA r²SCAN and the GGA PBEsol, each self-consistent. A binding energy is the total energy with one core electron taken from one atom, less the ground state's, with the atoms held. The valence electrons relax about the hole. The hole is spherical and has no spin, and the other core electrons are frozen, so there are no multiplets, spin–orbit splittings, satellites or widths. The structures were relaxed beforehand in our DFT code's HSE06. The runs have the one k-point (¼, ¼, ¼). The electron leaves the cell, and the hole's periodic images are removed by this study's own solution of Komsa and Pasquarello's model, with the layers' calculated optical permittivities. That leaves a lone hole at its nearest interface, with the thick layer on each side going on for ever, and with any layer of under 8.5 Å between them as it is. No layer has free carriers. The defect has the lowest form that a search found near its site, from starts that were built by rule or proposed by learned potentials. It's named as it was built, and its bonds show what it became. Only a few of the added and near atoms have a hole. Most near ones were picked for a bond to an added atom or for the largest change of their potential in our DFT code, so they aren't typical. Each charge has the spin that a search for lower electronic states found in our DFT code, and keeps it with the hole. Of the charges that stayed at the defect, those given are up to three that HSE06 has lowest as the Fermi level crosses the gap of Al₀.₂₅Ga₀.₇₅N, with the one at its top, and the neutral one of a bare O vacancy. None under −4 was tried, and those over +4 only for some impurities and added protons. The defect's own images are removed by that model too, with static permittivities, and its cell is lined up with the clean stack at the far atoms. The PAW files are Al_GW, Ga_d, H, N, O and Si_GW. VASP's warning from BRMIX comes once, as a charged cell's run starts from neutral atoms' densities, and is harmless there. Where mixing didn't settle, a run went on by direct minimisation, and any error from FEXCP is that first try's.", "known_errors": "Against measurements, this study's HSE06 values (r²SCAN's at metals) were off on average by 0.32 eV (28.4%) in 55 shifts of atoms at interfaces or defects (with the right sign in 50 of the 51 of 0.3 eV or more), 0.33 eV (12.1%) in 16 shifts between layers (with the right sign in 16 of the 16 of 0.3 eV or more) and 0.42 eV (42% of a typical shift of 1 eV) in 38 lines counted from another element's or from a metal's Fermi level. Our marks are 25% with nine right signs in ten for each of the first two groups, and 0.5 eV for the third. By those, the first misses. Without GeO₂'s values, whose miss led us to change Ge's PAW file, the first group was 0.29 eV (26.6%) off, and the first misses. 49 more measured values have no calculated one. A measured peak's assignment to a bonding is itself often inferred, and some were measured on another shell, as Ga's and Ge's 3d. Of the shifts in the first two groups, Ga's 6 were 0.39 eV (55%) off, too small; O's 12 were 0.50 eV (32.1%) off. As a test of the frozen core, HSE06's shifts between gas molecules were set against all-electron ΔSCF in PySCF: Ga 2p was, on average over 2 shifts, 0.08 eV (5%) too large; O 1s was, on average over 15 shifts, 0.02 eV (1%) off; N 1s was, on average over 5 shifts, 0.07 eV (2%) off. In r²SCAN, a cell of twice the area moved six shifts in three clean stacks by up to 0.04 eV (4% of a shift of 1 eV), and a 4 × 4 mesh of k-points by up to 0.01. A shift between two layers includes this model's interface dipole. Its error can only be judged from the band offsets, which have the functional's own error too. In our DFT code's HSE06 its barrier for holes from Al₀.₂₅Ga₀.₇₅N into amorphous SiO₂, at its (0001) face, is 2.27 eV (70%) under one laboratory's measurement. Over this study's defects the size checks average 0.02, 0.03 and 0.07 eV at charges 0, ±1 and ±2 (about 9, 3 and 6% of the initial-state changes), though far-reaching forms have none. At ±3 and ±4, where few have one, the correction for the defect's images averages 0.4 eV (25%). No higher charge has one, so those are the least sure. ", "notes": ["An unpaired electron splits the lines of the atoms that it lies on, and the values are of the mean."], "conventions": "A shift is positive where the binding energy is higher, and counts from a layer's mean line in the clean stack: Ga 2p and N 1s from that of the Al₀.₂₅Ga₀.₇₅N and O 1s from that of the amorphous SiO₂. A mean line is that of the layer's regular inner atoms, with their mean initial state and the mean screening of up to three of them. A shift's initial-state part is that of the core's Kohn–Sham level in the ground state, and its final-state part is the rest, which comes from how the hole is screened. Each binding energy is calculated as a difference from the same line in a gas, and put on an absolute scale by the measured O 1s at 539.9 eV in H₂O (as given in Huang, J. Chem. Theory Comput., 20, 7990, 2024) and N 1s at 405.56 eV in NH₃ (as given in Huang, J. Chem. Theory Comput., 20, 7990, 2024). A shift uses no measured value. The valence edge of Al₀.₂₅Ga₀.₇₅N is its bulk's, at the layer's middle in the clean stack, in each functional's own bands, and a crystal's includes spin–orbit coupling. Its distance from this cell's last filled level is our DFT code's, with r²SCAN's for PBEsol. A measurement from the Fermi level is higher by that level's height over the edge. An IAO charge is an atom's charge in our DFT code's intrinsic atomic orbitals, in HSE06, without the hole. Atoms keep their numbers in the clean stack. A depth counts from the plane that divides two layers, which an interface's own atoms can lie on either side of. Interface 1 is the metal face, (0001), of Al₀.₂₅Ga₀.₇₅N under SiO₂. Interface 2 is the N face, (000-1), of Al₀.₂₅Ga₀.₇₅N under SiO₂. Added atoms follow the last. A change is an atom's binding energy with the defect, less its own in the clean stack. Places in Å count from the defect's centre, with z across the layers. A size check is what a cell of twice the area, relaxed again, would add to a line's initial-state part, going by the potential at that atom in our DFT code's HSE06. The values don't include it.", "mean_lines_of_the_clean_stack": [{"line": "Ga 2p", "layer": "Al₀.₂₅Ga₀.₇₅N", "inner_atoms": 33, "of_which_a_hole_counts_in_the_mean": 1, "shift_eV": "the zero", "Ga 2p binding energy from the valence edge of Al₀.₂₅Ga₀.₇₅N, less that of gaseous GaCl₃ from the vacuum, eV": {"HSE06": -11.26, "r²SCAN": -10.67, "PBEsol": -10.31}, "standard_deviation_of_their_initial_state_shifts_in_PBEsol_eV": 0.1, "slope_of_the_layer's_initial_state_shifts_along_z_in_PBEsol_eV_per_nm": -0.15, "part of the line that is screening by the other layers, in the continuum model, eV": 0.05}, {"line": "N 1s", "layer": "Al₀.₂₅Ga₀.₇₅N", "inner_atoms": 45, "of_which_a_hole_counts_in_the_mean": 1, "shift_eV": "the zero", "N 1s binding energy from the valence edge of Al₀.₂₅Ga₀.₇₅N, eV": {"HSE06": 394.99, "r²SCAN": 395.46, "PBEsol": 395.95}, "standard_deviation_of_their_initial_state_shifts_in_PBEsol_eV": 0.16, "slope_of_the_layer's_initial_state_shifts_along_z_in_PBEsol_eV_per_nm": -0.15, "part of the line that is screening by the other layers, in the continuum model, eV": 0.05}, {"line": "O 1s", "layer": "amorphous SiO₂", "inner_atoms": 37, "of_which_a_hole_counts_in_the_mean": 3, "shift_eV": "the zero", "O 1s binding energy from the valence edge of Al₀.₂₅Ga₀.₇₅N, eV": {"HSE06": 529.44, "r²SCAN": 530.07, "PBEsol": 530.38}, "standard_deviation_of_their_initial_state_shifts_in_PBEsol_eV": 0.17, "slope_of_the_layer's_initial_state_shifts_along_z_in_PBEsol_eV_per_nm": 0.0, "part of the line that is screening by the other layers, in the continuum model, eV": -0.11}], "the_same_atoms_in_the_clean_stack": [{"atom": "Ga149", "place": "0.6 Å into the Al₀.₂₅Ga₀.₇₅N from interface 1", "bonds_angstrom": {"H155": 1.537, "N133": 1.988, "N123": 2.006, "N135": 2.019}, "iao_charge": 0.67, "Ga 2p shift, eV": {"HSE06": -0.32, "r²SCAN": -0.29, "PBEsol": -0.3}, "parts_of_PBEsol's_shift_eV": {"initial_state": -0.4, "final_state": 0.1}}, {"atom": "O152", "place": "0.9 Å into the amorphous SiO₂ from interface 1", "bonds_angstrom": {"Si201": 1.601, "Ga148": 1.808}, "bond_angles_degrees": [119], "iao_charge": -0.87, "O 1s shift, eV": {"HSE06": -1.63, "r²SCAN": -1.65, "PBEsol": -1.6}, "parts_of_PBEsol's_shift_eV": {"initial_state": -0.74, "final_state": -0.86}}, {"atom": "N123", "place": "1.4 Å into the Al₀.₂₅Ga₀.₇₅N from interface 1", "bonds_angstrom": {"Al141": 1.809, "Ga108": 1.924, "Ga148": 1.98, "Ga149": 2.006}, "iao_charge": -0.94, "N 1s shift, eV": {"HSE06": -0.18, "r²SCAN": -0.18, "PBEsol": -0.18}, "parts_of_PBEsol's_shift_eV": {"initial_state": -0.34, "final_state": 0.16}}], "with_the_defect": [{"charge": "+1", "net_spin_moment_mu_B": 0, "Fermi levels at which our DFT code's HSE06 has it lowest of the charges that stayed at the defect, in eV over the valence edge of Al₀.₂₅Ga₀.₇₅N where that layer comes nearest, in a gap of 3.72 eV": [0.0, 3.16], "place": "0.7 Å into the Al₀.₂₅Ga₀.₇₅N from interface 1", "new_bonds_angstrom": {"Ga149–O152": 2.1}, "atoms_with_a_hole": [{"atom": "Ga149", "which": "0.0 Å from the defect's centre", "place": "0.7 Å into the Al₀.₂₅Ga₀.₇₅N from interface 1", "bonds_angstrom": {"N123": 1.927, "N133": 1.929, "N135": 1.996, "O152": 2.101}, "iao_charge": 0.98, "Ga 2p shift, eV": {"HSE06": 1.31, "r²SCAN": 1.22, "PBEsol": 1.15}, "parts_of_PBEsol's_shift_eV": {"initial_state": 0.95, "final_state": 0.2}, "change_eV": {"HSE06": 1.64, "r²SCAN": 1.51, "PBEsol": 1.45}, "parts_of_PBEsol's_change_eV": {"initial_state": 1.35, "final_state": 0.1}, "size_check_eV": 0.01}, {"atom": "O152", "which": "2.1 Å from the defect's centre", "place": "0.6 Å into the amorphous SiO₂ from interface 1", "bonds_angstrom": {"Si201": 1.643, "Ga148": 1.946, "Ga149": 2.101}, "bond_angles_degrees": [92, 118, 124], "iao_charge": -0.81, "O 1s shift, eV": {"HSE06": -0.15, "r²SCAN": -0.23, "PBEsol": -0.22}, "parts_of_PBEsol's_shift_eV": {"initial_state": 1.03, "final_state": -1.25}, "change_eV": {"HSE06": 1.48, "r²SCAN": 1.42, "PBEsol": 1.38}, "parts_of_PBEsol's_change_eV": {"initial_state": 1.77, "final_state": -0.39}, "size_check_eV": 0.06}, {"atom": "N123", "which": "1.9 Å from the defect's centre", "place": "1.6 Å into the Al₀.₂₅Ga₀.₇₅N from interface 1", "bonds_angstrom": {"Al141": 1.798, "Ga108": 1.904, "Ga149": 1.927, "Ga148": 1.96}, "iao_charge": -0.96, "N 1s shift, eV": {"HSE06": 0.35, "r²SCAN": 0.33, "PBEsol": 0.32}, "parts_of_PBEsol's_shift_eV": {"initial_state": 0.09, "final_state": 0.23}, "change_eV": {"HSE06": 0.53, "r²SCAN": 0.51, "PBEsol": 0.5}, "parts_of_PBEsol's_change_eV": {"initial_state": 0.43, "final_state": 0.07}, "size_check_eV": 0.02}], "near_atoms_angstrom": {"Ga149": [0.0, 0.0, 0.0], "N123": [1.36, -1.07, -0.85], "N133": [-1.83, -0.33, -0.5], "N135": [0.46, 1.92, -0.31], "O152": [0.44, -1.55, 1.34], "Ga148": [0.79, -2.79, -0.12], "Ga118": [-1.86, -0.31, -2.48], "Al141": [3.06, -0.57, -0.52], "Ga146": [-2.29, -2.17, 0.08], "N104": [-0.09, 0.23, -3.16], "Ga120": [0.41, 1.97, -2.47], "Ga108": [1.27, -1.08, -2.76], "Ga147": [-3.14, 1.01, 0.13], "Si201": [-0.57, -2.03, 2.54], "Ga150": [-0.93, 3.26, 0.04], "Ga142": [2.32, 2.49, 0.07], "O247": [-1.98, -2.33, 1.86]}, "PBEsol's initial-state changes of the near atoms' lines, with no hole, eV": {"Ga149 2p": 1.35, "N123 1s": 0.43, "N133 1s": 0.7, "N135 1s": 0.97, "O152 1s": 1.77, "Ga148 2p": 1.07, "Ga118 2p": 0.48, "Al141 2p": 0.26, "Ga146 2p": 0.44, "N104 1s": 0.44, "Ga120 2p": 0.63, "Ga108 2p": 0.38, "Ga147 2p": 0.45, "Si201 2p": 0.88, "Ga150 2p": 0.46, "Ga142 2p": 0.32, "O247 1s": 0.59}}, {"charge": "0", "net_spin_moment_mu_B": 1, "hirshfeld_spins_in_dft's_HSE06": {"Ga149": 0.51}, "Fermi levels at which our DFT code's HSE06 has it lowest of the charges that stayed at the defect, in eV over the valence edge of Al₀.₂₅Ga₀.₇₅N where that layer comes nearest, in a gap of 3.72 eV": [3.17, 3.66], "place": "0.5 Å into the Al₀.₂₅Ga₀.₇₅N from interface 1", "atoms_with_a_hole": [{"atom": "Ga149", "which": "0.0 Å from the defect's centre", "place": "0.5 Å into the Al₀.₂₅Ga₀.₇₅N from interface 1", "bonds_angstrom": {"N133": 2.014, "N123": 2.025, "N135": 2.033}, "bond_angles_degrees": [105, 106, 109], "iao_charge": 0.63, "Ga 2p shift, eV": {"HSE06": -0.22, "r²SCAN": -0.24, "PBEsol": -0.22}, "parts_of_PBEsol's_shift_eV": {"initial_state": -0.13, "final_state": -0.09}, "change_eV": {"HSE06": 0.1, "r²SCAN": 0.06, "PBEsol": 0.09}, "parts_of_PBEsol's_change_eV": {"initial_state": 0.27, "final_state": -0.18}, "size_check_eV": 0.01}, {"atom": "O152", "which": "3.1 Å from the defect's centre", "place": "0.9 Å into the amorphous SiO₂ from interface 1", "bonds_angstrom": {"Si201": 1.602, "Ga148": 1.812}, "bond_angles_degrees": [120], "iao_charge": -0.87, "O 1s shift, eV": {"HSE06": -1.64, "r²SCAN": -1.66, "PBEsol": -1.59}, "parts_of_PBEsol's_shift_eV": {"initial_state": -0.61, "final_state": -0.98}, "change_eV": {"HSE06": -0.01, "r²SCAN": -0.01, "PBEsol": 0.01}, "parts_of_PBEsol's_change_eV": {"initial_state": 0.13, "final_state": -0.12}, "size_check_eV": 0.01}, {"atom": "N123", "which": "2.0 Å from the defect's centre", "place": "1.5 Å into the Al₀.₂₅Ga₀.₇₅N from interface 1", "bonds_angstrom": {"Al141": 1.807, "Ga108": 1.919, "Ga148": 1.971, "Ga149": 2.025}, "iao_charge": -0.94, "N 1s shift, eV": {"HSE06": -0.34, "r²SCAN": -0.33, "PBEsol": -0.31}, "parts_of_PBEsol's_shift_eV": {"initial_state": -0.34, "final_state": 0.03}, "change_eV": {"HSE06": -0.16, "r²SCAN": -0.15, "PBEsol": -0.13}, "parts_of_PBEsol's_change_eV": {"initial_state": 0.0, "final_state": -0.13}, "size_check_eV": 0.01}], "near_atoms_angstrom": {"Ga149": [0.0, 0.0, 0.0], "N133": [-1.82, -0.48, -0.71], "N123": [1.31, -1.24, -0.92], "N135": [0.49, 1.86, -0.65], "O152": [1.02, -2.51, 1.47], "Al141": [3.02, -0.76, -0.58], "Ga148": [0.86, -3.04, -0.25], "Ga146": [-2.19, -2.31, -0.1], "Ga147": [-3.12, 0.83, -0.07], "Ga150": [-0.91, 3.12, -0.21], "Ga118": [-1.83, -0.48, -2.65], "Ga120": [0.44, 1.82, -2.67], "Ga142": [2.32, 2.33, -0.17], "Ga108": [1.26, -1.25, -2.83], "N104": [-0.06, 0.06, -3.35], "O247": [-1.67, -2.49, 1.62], "Si201": [-0.28, -2.45, 2.41]}, "PBEsol's initial-state changes of the near atoms' lines, with no hole, eV": {"Ga149 2p": 0.27, "N133 1s": 0.05, "N123 1s": 0.0, "N135 1s": 0.11, "O152 1s": 0.13, "Al141 2p": -0.02, "Ga148 2p": 0.03, "Ga146 2p": 0.01, "Ga147 2p": 0.02, "Ga150 2p": 0.02, "Ga118 2p": 0.03, "Ga120 2p": 0.05, "Ga142 2p": -0.04, "Ga108 2p": 0.0, "N104 1s": 0.02, "O247 1s": 0.04, "Si201 2p": 0.06}}, {"charge": "−1", "net_spin_moment_mu_B": 0, "Fermi levels at which our DFT code's HSE06 has it lowest of the charges that stayed at the defect, in eV over the valence edge of Al₀.₂₅Ga₀.₇₅N where that layer comes nearest, in a gap of 3.72 eV": [3.67, 3.72], "place": "0.2 Å into the Al₀.₂₅Ga₀.₇₅N from interface 1", "atoms_with_a_hole": [{"atom": "Ga149", "which": "0.0 Å from the defect's centre", "place": "0.2 Å into the Al₀.₂₅Ga₀.₇₅N from interface 1", "bonds_angstrom": {"N135": 2.175, "N123": 2.24, "N133": 2.269}, "bond_angles_degrees": [94, 97, 98], "iao_charge": 0.35, "Ga 2p shift, eV": {"HSE06": -1.82, "r²SCAN": -1.77, "PBEsol": -1.63}, "parts_of_PBEsol's_shift_eV": {"initial_state": -1.43, "final_state": -0.2}, "change_eV": {"HSE06": -1.5, "r²SCAN": -1.48, "PBEsol": -1.32}, "parts_of_PBEsol's_change_eV": {"initial_state": -1.04, "final_state": -0.28}, "size_check_eV": 0.02}, {"atom": "O152", "which": "3.1 Å from the defect's centre", "place": "1.0 Å into the amorphous SiO₂ from interface 1", "bonds_angstrom": {"Si201": 1.598, "Ga148": 1.814}, "bond_angles_degrees": [120], "iao_charge": -0.87, "O 1s shift, eV": {"HSE06": -2.23, "r²SCAN": -2.22, "PBEsol": -2.11}, "parts_of_PBEsol's_shift_eV": {"initial_state": -1.14, "final_state": -0.97}, "change_eV": {"HSE06": -0.6, "r²SCAN": -0.57, "PBEsol": -0.51}, "parts_of_PBEsol's_change_eV": {"initial_state": -0.4, "final_state": -0.11}, "size_check_eV": -0.01}, {"atom": "N123", "which": "2.2 Å from the defect's centre", "place": "1.5 Å into the Al₀.₂₅Ga₀.₇₅N from interface 1", "bonds_angstrom": {"Al141": 1.787, "Ga108": 1.88, "Ga148": 1.924, "Ga149": 2.24}, "iao_charge": -0.96, "N 1s shift, eV": {"HSE06": -1.48, "r²SCAN": -1.41, "PBEsol": -1.34}, "parts_of_PBEsol's_shift_eV": {"initial_state": -1.34, "final_state": 0.0}, "change_eV": {"HSE06": -1.3, "r²SCAN": -1.23, "PBEsol": -1.16}, "parts_of_PBEsol's_change_eV": {"initial_state": -1.0, "final_state": -0.16}, "size_check_eV": 0.01}], "near_atoms_angstrom": {"Ga149": [0.0, 0.0, 0.0], "N135": [0.37, 1.85, -1.07], "N123": [1.23, -1.37, -1.28], "N133": [-1.95, -0.54, -1.03], "O152": [0.93, -2.71, 1.16], "Al141": [2.89, -0.83, -0.87], "Ga142": [2.17, 2.25, -0.55], "Ga148": [0.75, -3.1, -0.61], "Ga150": [-1.02, 3.06, -0.6], "O260": [-0.37, -1.22, 3.03], "Ga146": [-2.28, -2.35, -0.43], "Si201": [-0.37, -2.56, 2.07], "Ga147": [-3.21, 0.75, -0.42], "O247": [-1.78, -2.59, 1.29], "O241": [-2.94, 1.16, 1.36], "Ga120": [0.32, 1.75, -3.02], "Ga118": [-1.92, -0.54, -2.95]}, "PBEsol's initial-state changes of the near atoms' lines, with no hole, eV": {"Ga149 2p": -1.04, "N135 1s": -0.91, "N123 1s": -1.0, "N133 1s": -0.82, "O152 1s": -0.4, "Al141 2p": -0.59, "Ga142 2p": -0.54, "Ga148 2p": -0.58, "Ga150 2p": -0.48, "O260 1s": -0.33, "Ga146 2p": -0.54, "Si201 2p": -0.36, "Ga147 2p": -0.54, "O247 1s": -0.4, "O241 1s": -0.43, "Ga120 2p": -0.54, "Ga118 2p": -0.49}}], "agreement_of_the_functionals_on_the_changes": {"margin": 0.1, "all methods": {"on_each_atom's_sign": {"agree": 7, "disagree": 0, "too_close_to_tell": 2}, "on_each_pair's_order": {"agree": 34, "disagree": 0, "too_close_to_tell": 2}}, "r²SCAN against HSE06": {"on_each_atom's_sign": {"agree": 7, "disagree": 0, "too_close_to_tell": 2}, "on_each_pair's_order": {"agree": 34, "disagree": 0, "too_close_to_tell": 2}, "mean_difference": -0.0133, "mean_absolute_difference_as_percent_of_the_mean_size": 5.2, "mean_absolute_difference_in_changes_between_atoms_as_percent_of_their_mean_size": 5.2}, "PBEsol against HSE06": {"on_each_atom's_sign": {"agree": 7, "disagree": 0, "too_close_to_tell": 2}, "on_each_pair's_order": {"agree": 34, "disagree": 0, "too_close_to_tell": 2}, "mean_difference": 0.0144, "mean_absolute_difference_as_percent_of_the_mean_size": 10.8, "mean_absolute_difference_in_changes_between_atoms_as_percent_of_their_mean_size": 10.6}}, "median minutes for one hole on 32 CPUs, with each functional starting from the last one's orbitals": {"PBEsol": 6.2, "r²SCAN": 6.9, "HSE06": 53.8}, "run_times": ["single points of the ground state in VASP, in PBEsol, then r²SCAN, then HSE06, 4 runs (265 to 266 atoms): 3,289 to 6,692 s each on 32 vCPUs (AMD EPYC, Intel Xeon).", "single points with a core hole in VASP, in PBEsol, then r²SCAN, then HSE06, 17 runs (265 to 266 atoms): 2,367 to 9,216 s each on 32 vCPUs (AMD EPYC, Intel Xeon).", "single points with a core hole in VASP, in PBEsol, then r²SCAN (265 atoms): 1,082 s on 32 vCPUs (AMD EPYC)."]}